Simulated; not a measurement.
{"film": "amorphous InGaZnO₄ (cooled at 3 K/ps)", "defect": "an oxygen vacancy", "method": "Plane-wave PAW DFT in VASP 6.6.1, with the potentials In_d, Ga_d_GW, Zn, O and H, at 450 eV, in a periodic amorphous cell of about 72 metal atoms, made self-consistent at the one k-point (¼, ¼, ¼). Each run begins with a rough one in PBEsol, which in a charged cell gives a BRMIX warning, as it starts from neutral atoms. Every run is a single point at a structure that r²SCAN relaxed in our DFT code, in a cell that a learned potential had quenched. A defect's structure is a minimum from a search about one site. It needn't be the lowest there, nor its charge the stable one. The cell has one defect for about 100 O, and a uniform background cancels any charge. Its O are matched to the perfect film's by the least movement, which also names any vacant site, and a distance from the defect is from the nearest of that site and its H. r²SCAN and LAK are meta-GGAs, and HSE06 is a screened hybrid. A quadrupole coupling, as NMR sees it, is C_Q = eQV_zz/h, where V_zz is the largest principal value in size of the electric field gradient at the nucleus, with the atoms at rest and no spin. η is that tensor's asymmetry, from 0 to 1, and near 1 the sign of C_Q means little. Q is 2.85783 for ²H, −25.58 for ¹⁷O, 772 for ¹¹⁵In, 107 for ⁷¹Ga and 122 for ⁶⁷Zn, in mb (Pyykkö, Mol. Phys. 116, 1328, 2018), the last good to 8%. The cores are frozen, so their polarisation is left out. The atoms described are any H, any hydroxyl's O, the nearest metal to any H on metal and, where electrons are trapped, the nearby metal or pair of metals whose spheres gain most s electrons in r²SCAN. Beside an H, those must also match the metals that hold the electrons in our DFT code. If that leaves no O or no metal, the most changed one is added, which is that within 4 Å whose 1s level the defect moves most, up or down. In, Ga and Zn count as bonded to O within 2.65, 2.35 and 2.5 Å, and to H within 2.45, 2.2 and 2.25, and H to O within 1.3.", "film's_making": "The film is modelled by 8 cubic, periodic and stoichiometric cells of 168 atoms, with no surface and no hydrogen of their own. A learned potential cooled each from a melt, at 3 K/ps from 1,900 to 700 K, at no pressure. r²SCAN relaxed the cells to zero pressure, though a cube keeps a shear stress of about 1 GPa, and aged them: it put a vacancy (neutral, and +2) or a proton at each O, or a hydride beside each metal atom, relaxed, undid that and relaxed again, and kept any form that was over 0.04 eV lower with no O–O or metal–metal bond. A wider search can still find lower ones. A sputtered or ALD film isn't made so, and its structure may differ.", "known_errors": "Against PySCF's r²SCAN with all electrons in 11 small molecules, the gradients at In, Ga and Zn were on average 10 to 12% too small with the usual potentials, and 2 to 4% with semicore ones, which free the next s and p shells. With either they were about 4% too small at O, and 3% too large at H. In four cells of amorphous InGaZnO₄, semicore potentials raised In's by 10%, Ga's by 9% and Zn's by 4%. No value here is corrected for that. In five defects' cells with the usual potentials, a cutoff of 600 eV or four k-points moved an element's in r²SCAN by under 1% on average. No larger cell was tried, and no second code has repeated a film.", "lab_check": "Against seven measured couplings of Zn, Ga and O in crystalline oxides and hydroxides, r²SCAN's median miss was 20%, which misses our bar of 15%, LAK's 20% and HSE06's 18%. r²SCAN's were 20 to 26% too small at three Ga, 43% at the one Zn, and up to 17% too large at three O. With semicore potentials, which we tried afterwards, its median miss was 18%. We found none at In or H, or in a film.", "series": "Quadrupole couplings: oxygen vacancies in amorphous InGaZnO₄ (cooled at 3 K/ps)", "cell": {"name": "cell 4, site 88", "atoms_with_no_defect": "In24 Ga24 Zn24 O96", "side_Å": 12.76, "film's_density_g/cm³": 5.88}, "charge": "+2", "metals_about_the_vacant_site_in_the_perfect_film": "InGa2", "atoms_within_4_Å_of_the_defect_or_described_below,_by_their_numbers_in_this_cell,_xyz_in_Å": "the vacant site: 0.00 0.00 0.00; O 87: -1.53 1.26 -0.14; Ga 30: -1.69 0.41 1.42; In 11: -1.52 0.12 -1.95; O 84: 1.35 -2.16 -0.54; O 135: -1.71 -1.75 -0.95; Ga 47: 2.43 -1.10 0.52; O 95: 1.52 1.87 -1.43; O 129: 1.79 -1.02 2.25; O 88: -0.84 0.57 2.96; O 96: 3.13 0.56 0.06; O 112: 1.49 2.19 1.82; Ga 35: 2.26 2.31 0.21; O 128: -0.03 -0.64 -3.37; O 165: -3.10 -0.72 1.40; O 76: -0.87 1.91 -2.93; In 2: 1.41 -2.16 -2.61; Ga 40: -3.19 -2.03 0.14; Zn 68: 2.32 0.78 2.90; Ga 26: 0.39 3.14 -2.17; Ga 34: 2.91 1.04 -2.29", "about_this_form": ["A wider search in r²SCAN has since found a lower form at this site and charge.", "The film doesn't go back once this defect is undone, so its changes include a lasting rearrangement."], "nuclei": [{"nucleus": "¹⁷O of atom 87", "is": "the most changed O within 4 Å", "neighbours_(and_how_many_O_each_metal_has)": "Ga at 1.79 Å (3 O), In at 2.14 Å (5 O), In at 2.25 Å (6 O)", "from_the_defect_Å": 1.99, "in_the_perfect_film": "Ga at 1.85 Å (4 O), In at 2.09 Å (6 O), In at 2.20 Å (6 O)", "moved_from_there_Å": 0.62, "in_the_perfect_film_in_r²SCAN": {"C_Q_MHz": 5.29, "η": 0.03}, "C_Q_MHz": {"r²SCAN": 5.85, "LAK": 5.4, "HSE06": 6.15}, "η": {"r²SCAN": 0.38, "LAK": 0.4, "HSE06": 0.37}}, {"nucleus": "⁷¹Ga of atom 30", "is": "the most changed metal within 4 Å", "neighbours": "O at 1.76, 1.79 and 1.81 Å; nearest metal Zn at 3.10 Å", "from_the_defect_Å": 2.25, "in_the_perfect_film": "O at 1.81, 1.85, 1.86 and 1.90 Å; nearest metal In at 2.96 Å", "moved_from_there_Å": 0.39, "in_the_perfect_film_in_r²SCAN": {"C_Q_MHz": -25.0, "η": 0.96}, "C_Q_MHz": {"r²SCAN": 63.1, "LAK": 63.3, "HSE06": 65.5}, "η": {"r²SCAN": 0.36, "LAK": 0.36, "HSE06": 0.37}}], "other_atoms_within_4_Å": {"columns": "the atom (and its neighbours), its distance from the defect in Å, C_Q in MHz in the perfect film in r²SCAN, the same here in r²SCAN, LAK and HSE06, and η here in r²SCAN", "rows": ["In 11 (5 O, was 6 O) 2.47 155 188 186 197 0.76", "O 84 (In2Ga) 2.60 5.12 4.38 4.12 4.48 0.75", "O 135 (InGa2) 2.62 6.19 5.34 4.97 5.54 0.14", "Ga 47 (4 O) 2.72 11.3 15.6 15.7 16.4 0.66", "O 95 (Ga3) 2.80 5.16 4.16 3.78 4.40 0.39", "O 129 (In2GaZn) 3.05 -2.27 3.00 2.70 3.19 0.94", "O 88 (InGaZn) 3.13 5.70 6.18 5.81 6.38 0.50", "O 96 (Ga2Zn, was Ga3Zn) 3.18 -2.76 -4.76 -4.58 -4.89 0.54", "O 112 (GaZn2) 3.22 3.44 3.40 3.18 3.53 0.79", "Ga 35 (4 O) 3.24 34.8 30.7 30.8 31.8 0.66", "O 128 (In3Zn) 3.43 -2.29 -2.48 -2.44 2.56 0.97", "O 165 (Ga2Zn) 3.48 5.47 4.95 4.57 5.18 0.47", "O 76 (InGaZn2) 3.60 -2.62 -3.04 -2.92 -3.16 0.52", "In 2 (6 O) 3.67 -226 -189 -187 -199 0.76", "Ga 40 (4 O) 3.78 10.8 6.2 6.1 6.2 0.66", "Zn 68 (4 O) 3.79 10.2 9.2 9.5 9.4 0.51", "Ga 26 (4 O) 3.83 -19.0 -23.4 -23.3 -24.6 0.69", "Ga 34 (4 O, was 5 O) 3.85 17.2 -15.9 -16.0 -16.3 0.75"]}, "run_times": ["r²SCAN ground state, with core levels and field gradients, in VASP, 2 runs (167 to 168 atoms): 639 to 926 s each on 16 vCPUs (AMD EPYC, Intel Xeon).", "LAK ground state, with core levels and field gradients, in VASP (167 atoms): 670 s on 16 vCPUs (AMD EPYC).", "HSE06 ground state, with core levels and field gradients, in VASP (167 atoms): 2,712 s on 16 vCPUs (AMD EPYC)."]}